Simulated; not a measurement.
{"formula": "CaCO3", "space_group": "R-3c", "property": "the elastic constants, and the bulk, shear and Young's moduli", "method": {"name": "small strains, starting from the crystal as relaxed in BEEF-vdW", "program": "VASP 6.6.1", "run_in": "BEEF-vdW", "as_run": ["VASP strained the relaxed crystal, in BEEF-vdW."], "by_quantity": ["bulk modulus: BEEF-vdW, Hill's mean"], "in_general": "The cell is strained slightly along each independent direction, its atoms are relaxed, and the elastic constants are read from the stresses, in the ground state's own method and magnetic order. The moduli are Hill's means for a dense polycrystal at 0 K. They say how a perfect crystal gives at first, and nothing of when it yields or breaks. Our DFT code, VASP or ABINIT gives the forces and stresses, and our own scripts fit the constants to them. Outside our DFT code they also relax the atoms, and they correct VASP's stress for its cutoff."}, "notes": ["VASP strained the relaxed crystal, in BEEF-vdW."], "structure": {"cell": {"a": 5.062, "c": 17.405}, "sites": [["Ca", "6b", 0, 0, 0], ["C", "6a", 0, 0, 0.25], ["O", "18e", 0.2559, 0, 0.25]], "relaxed_in": "BEEF-vdW", "starting_structure": "a measured one from the Crystallography Open Database"}, "values": {"bulk_modulus_in_GPa": 70, "shear_modulus_in_GPa": 33, "Young's_modulus_in_GPa": 85}, "notes_on_the_results": {"notes": ["Elastic constants in GPa (atoms relaxed under strains of about 1%, x along a and y in the plane of a and b): C₁₁ = 141, C₁₂ = 51.4, C₁₃ = 47.4, C₃₃ = 82.1, C₄₄ = 31.0, C₁₄ = 15.8.", "A polycrystal, by Hill's mean: bulk modulus 70.3 GPa, shear modulus 32.5 GPa, Young's modulus 84.5 GPa, Poisson's ratio 0.30."]}, "run_times": {"this_calculation": ["The learned potential PET-OMat, finite-difference Hessian to precondition DFT's relaxation, 5 runs (10 atoms): 11 to 15 s each on 4 vCPUs, summing to 66 s.", "VASP, BEEF-vdW relaxation in a fixed cell for the elastic constants, 5 runs (10 atoms, 196 k-points): from 48 s (2 steps) to 4.4 min (4 steps) on 16 vCPUs, summing to 17 min.", "Together these used 4.6 vCPU-hours."]}}